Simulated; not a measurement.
{"formula": "Tl3Mg2CoF9", "space_group": "P-3m1", "property": "Bader charges", "method": {"name": "r²SCAN+U (U = 2.3 eV on Co), with Bader's analysis of the density", "program": "our DFT code", "known_error": "In our tests on over 100 crystals, our DFT code's and VASP's mean charges of an element differed by 0.01 e in the median, and by about 0.3 e at most, in perchlorates, where our DFT code's match a calculation with all the electrons."}, "notes": ["A Bader charge is not an oxidation state: in a salt it's usually smaller, and in an alloy it also counts how the atoms share the space.", "Our own script averages the atoms' charges, and gives any maximum of the density on a bond between two like atoms of a non-metal or metalloid to those atoms.", "The values leave out spin–orbit coupling.", "The remaining notes are on the crystal's structure and ground state.", "In our tests on five chlorides and bromides, the gap in r²SCAN with a U was up to 1.5 eV too narrow. We have tested no fluoride, whose gap may be several eV too narrow.", "r²SCAN+U can choose the wrong magnetic order, or give one to a crystal that really has none."], "caution": "The crystal's structure or ground state is in some doubt; see the notes after the results.", "values": {"mean_charges_e": {"Tl": 0.88, "Mg": 1.8, "Co": 1.55, "F": -0.86}, "mean_basin_volumes_Å3": {"Tl": 23.5, "Mg": 4.6, "Co": 9.2, "F": 13.0}}, "structure": {"cell": {"a": 5.798, "c": 7.095}, "sites": [["Tl", "1a", 0, 0, 0], ["Tl", "2d", "1/3", "2/3", 0.3366], ["Mg", "2d", "1/3", "2/3", 0.8375], ["Co", "1b", 0, 0, 0.5], ["F", "3e", 0.5, 0, 0], ["F", "6i", 0.1693, 0.8307, 0.6694]], "relaxed_in": "r²SCAN+U (U = 2.3 eV on Co)", "starting_structure": "a calculated one from the Alexandria database"}, "ground_state": {"method": "r²SCAN+U", "program": "our DFT code", "energy_above_hull_meV_per_atom": 1, "magnetic_order": "antiferromagnetic", "kind_of_order_is_decided_in_this_method": false}, "notes_on_the_results": {"notes": ["The remaining notes are on the crystal's structure and ground state.", "The magnetic order is undecided, since the lowest states are too close to rank with confidence.", "The gap depends on the order: in r²SCAN+U and on the same k-points, another state, with a net moment of 3.0 μB per formula unit, has a gap that is 0.06 eV narrower."]}, "run_times": {"this_property": ["Our DFT code, r²SCAN+U single point with Bader charges (30 atoms, 144 k-points, spin-polarised): 36 s on 16 vCPUs (AMD EPYC)."]}}